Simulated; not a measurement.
{"formula": "HgCdGeSe4", "space_group": "I-4", "property": "orbital make-up of the electronic states", "method": {"name": "r²SCAN+rVV10, with Löwdin's projections of the states", "program": "our DFT code", "known_error": "In our tests on 61 crystals, our DFT code and VASP agreed within 0.05 eV on a centre and 1 point on a share nine times in ten, but another choice of orbitals often changes a share by 10 to 60% of itself, and typically moves a centre by 0.1 eV, or by 0.3 for an early metal's d and 0.7 for a metal's p."}, "notes": ["Our DFT code projects the states on free atoms' orbitals, made orthogonal by Löwdin's method, and our own script averages over energy, so counts and shares are approximate.", "A shell's centre is the mean energy of the middle 80% of its filled states, over all its element's atoms, and its marks are the means around their 10% and 90% points. Its count includes its share of the bonds, so a formally empty shell has one too.", "In our tests against measurement (in arXiv:1505.05245 and arXiv:2007.11150), r²SCAN put the d states of Zn and Cd 1.6 to 3.2 eV too high.", "Energies are from the valence-band top, and states are counted down to −17 eV. A shell may have gaps between its marks, so its centre is a mean and needn't be a level. Weight in a distant band can pull a mark far out, and the centre too.", "The shares of the highest filled and the lowest empty state are means over any states that are degenerate with them. Those within 0.3 eV can differ, since a flatter band nearby can outweigh that state.", "These states are calculated without spin–orbit coupling, which would split Hg 5d and Se 4p.", "The remaining notes are on the crystal's structure and ground state.", "Without spin–orbit coupling, a narrow gap in r²SCAN+rVV10 of a compound of Sb, Te, Hg or Tl can be too wide as well as too narrow.", "With spin–orbit coupling a gap in r²SCAN+rVV10 is usually too narrow, so it needn't be nearer the real one than the gap without."], "caution": "Some of these results are doubtful; see the notes after them.", "values": {"filled_shells": {"Hg 5d": {"electrons_per_atom": 10.0, "centre_eV": -6.35, "lower_mark_eV": -6.7, "upper_mark_eV": -5.4}, "Cd 4d": {"electrons_per_atom": 10.0, "centre_eV": -7.99, "lower_mark_eV": -8.3, "upper_mark_eV": -7.6}, "Ge 4s": {"electrons_per_atom": 1.3, "centre_eV": -9.54, "lower_mark_eV": -13.9, "upper_mark_eV": -6.2}, "Ge 4p": {"electrons_per_atom": 2.3, "centre_eV": null, "lower_mark_eV": null, "upper_mark_eV": -2.1}, "Se 4p": {"electrons_per_atom": 4.7, "centre_eV": -2.22, "lower_mark_eV": -5.6, "upper_mark_eV": -0.5}}, "shares_within_0.3_eV_of_the_valence_band_top_percent": {"Se 4p": 91, "Hg 5d": 2, "Cd 4d": 1, "Ge 4p": 1, "the rest": 4}, "shares_within_0.3_eV_of_the_conduction_band_bottom_percent": {"Se 4p": 40, "Ge 4s": 12, "Ge 4p": 1, "Hg 5d": 1, "the rest": 47}, "shares_of_the_highest_filled_state_percent": {"Se 4p": 92, "Hg 5d": 2, "Cd 4d": 1, "Ge 4p": 1, "the rest": 3}, "shares_of_the_lowest_empty_state_percent": {"Se 4p": 35, "Ge 4s": 13, "the rest": 52}}, "structure": {"cell": {"a": 5.726, "c": 11.283}, "sites": [["Hg", "2a", 0, 0, 0], ["Cd", "2c", 0, 0.5, 0.25], ["Ge", "2b", 0, 0, 0.5], ["Se", "8g", 0.1936, 0.2577, 0.6321]], "relaxed_in": "r²SCAN+rVV10", "starting_structure": "a calculated one from the Open Quantum Materials Database"}, "ground_state": {"method": "r²SCAN+rVV10", "program": "our DFT code", "energy_above_hull_meV_per_atom": 0, "magnetic_order": "none"}, "notes_on_the_results": {"notes": ["Part of Ge 4p lies far down, among the s bands, which pull its lower mark down to −12.8 eV, and can pull its centre too, which comes out at −5.52 eV, so neither is given as a value.", "At the conduction-band bottom the band is so light that few k-points lie near it, so the shares within 0.3 eV of it may be off by 10 points.", "The rest of the states lies in shells that aren't named, such as most elements' outer s, or in no orbital, as between the atoms. At the conduction-band bottom it is so large that the named shells are a poor description. Most metals' empty p shells aren't projected on, so their neighbours' counts and shares take in part of that weight."]}, "run_times": {"this_property": ["Our DFT code, r²SCAN+rVV10 single point with density of states (7 atoms, 6×6×6 k-mesh, 11×11×11 k-mesh for the density of states): 14 s on 16 vCPUs (AMD EPYC)."]}}